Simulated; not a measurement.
{"property": "formation energy and charge levels of a defect in a 2D semiconductor or insulator", "host": "monolayer WSSe (Janus 2H)", "formula": "WSSe", "defect": "an adatom of Ti on the S face", "symbol": "Ti_ad", "series": ["Adatoms on the S face, in monolayer WSSe, with what is put in changing", "Monolayers with Ti as an adatom, with the host changing"], "method": "Plane-wave PAW DFT in our DFT code, on a free-standing monolayer that repeats only in its plane, with no symmetry and no vibrations. r²SCAN+rVV10 made 132 rough relaxations in a cell of 48 sites at one k-point, from different sites, remade bonds, random moves and net spins, and from the lowest neutral shapes among 120 relaxations in the learned potential PET-MAD and in another. r²SCAN+rVV10 relaxed the lowest few at each charge in the main cell of 108 sites at Γ, and HSE06, which has no dispersion here, relaxed the lowest few of those, and each charge's shape at the next. r²SCAN+rVV10 also tried HSE06's lowest. rev-vdW-DF2 relaxed only r²SCAN+rVV10's lowest, or failing that HSE06's. Each of these three functionals has its own lattice, which is held. Forces were brought under 0.025 eV/Å. The charges from −2 to +2 were tried. The screened hybrid is a single point on HSE06's structure. It is r²SCAN with a share of exact exchange that follows the sheet's calculated screening, from 7% at short range to 100% at long range. Spin–orbit coupling is only in the values that name it, which are single points with any moment along the normal. Each listed charge's lowest state in the main cell was tested by our DFT code's search for lower electronic states. A charged cell is corrected to a lone defect by our own form of the dielectric-slab correction (after Komsa and others, Phys. Rev. X 4, 031044), with r²SCAN+rVV10's static polarisabilities and the far atoms' potentials.", "lab_check_and_known_error": "This kind missed its lab check for levels, sites and ionisation energies, and passed it for the type of doping. The levels were measured by tunnelling in Mo and W dichalcogenides on substrates, while these sheets are free, and are themselves uncertain by 0.1 to 0.35 eV. With spin–orbit shifts added, HSE06's one-electron levels missed 21 measured depths by 0.30 eV on average (14% of the gap, against a mark of 10%), mostly by being shallower, and ordered 87% of clearly different pairs rightly. Its charge transition levels missed 12 by 0.29 eV (15%), the screened hybrid's by 0.27 (14%), and both ordered only 55% rightly. HSE06 had the measured type of doping in 24 of 26 cases, and the site, shape or spin in 10 of 14, some of them measured on thicker crystals, and two hosts' ionisation energies missed by 3% on average. Before doubtful measurements were set aside those were 25 of 29, 10 of 15 and, for three hosts, 6%. No formation energy was checked against a measurement. In r²SCAN+rVV10, and mostly in Mo and W dichalcogenides, a cell about twice as large moved formation energies and levels by 0.02 eV on average (under 1% of the mean energy or gap), though a shallow carrier's can move by 0.2. In that functional VASP repeated 49 formation energies to 0.02 eV on average (0.7% of their mean size), and 99 levels to under 0.01 eV (0.3% of the gap). In 59 cases from across this kind, a search with three times the starts found an HSE06 state that was over 0.1 eV lower (4% of a typical gap) at 10 of 195 charges, by up to 0.85 eV, though at none in a Mo or W dichalcogenide.", "definitions": "A defect counts as named while its guests stay near their sites and no other atom leaves its own by most of a bond. Other defects of the same atoms, such as swaps, weren't searched in full. Charge transition levels are thermodynamic, between the lowest shapes and spins found at each charge, and include the weakly screened energy of charging a sheet in vacuum. Of the band gaps, only the screened hybrid's and G₀W₀'s have that energy too, so a level just beyond another method's edge (a negative depth) can be inside a free sheet's gap. The screened hybrid's depths can be a few tenths of an eV too large, as its gap is mostly wider than G₀W₀'s and lacks spin–orbit coupling. A substrate or a dielectric would narrow the gap, and make donors and acceptors shallower. A carrier spreads over the cell if its mean weight on the outer half of the atoms is over 60% of that on all. A charge that is only such a carrier isn't counted, and a method that doesn't hold a charge has no value for its levels. A defect that is positive at mid-gap acts as a donor, and one that is negative as an acceptor, while a neutral one may still be a deep trap. There two charges are given where a level lies within 0.1 eV, and a neutral defect's spread carrier counts as given up. The screening length is 2π times the in-plane polarisability. One-electron levels are Kohn–Sham eigenvalues above that method's valence band, aligned by the far atoms with no charge correction. They're among the ten bands on either side of the last filled one, less those that spread over the cell. Without spin or spin–orbit coupling each holds two electrons. HSE06's solid reservoirs have r²SCAN+rVV10's cells, which are scaled to its own minimum unless they hold layers, chains or molecules. In a limit that is rich in one of the host's elements, the monolayer sets the other's, and no further compound is considered. A method in which the monolayer is unstable against its elements has no such limits. Heights count from the bent sheet, and nearest atoms are in Å from the defect's middle, with z along the normal. Moments are Hirshfeld's. A small v is a vacancy.", "notes": ["In HSE06 and r²SCAN+rVV10 neutral Ti_ad is metastable, since the same atoms are lower as another defect, which is described at the end. No barrier between them was calculated, and no other neutral value is of that form.", "Ti_ad(0) has another spin within 0.05 eV in HSE06, so its spin is undecided.", "In HSE06 the level to the charge -2 lies well inside the conduction band, and isn't listed."], "host_values": {"vacuum": "Energies count from the mean of the two faces' vacuum levels. In HSE06 that of the S face, at positive z, lies 0.74 eV above the Se face's.", "lattice_constants_Å": {"HSE06": [3.222], "r²SCAN+rVV10": [3.234], "rev-vdW-DF2": [3.238]}, "bonds_in_HSE06_Å": {"W–S": [2.41], "W–Se": [2.52]}, "band_gap_eV": {"HSE06": 2.24, "screened hybrid": 2.76, "r²SCAN+rVV10": 1.85, "rev-vdW-DF2": 1.74, "r²SCAN+rVV10 with spin–orbit coupling": 1.58, "G₀W₀ from r²SCAN, on HSE06's structure": 2.54}, "valence_band_from_the_vacuum_eV": {"HSE06": -5.82, "screened hybrid": -6.12, "r²SCAN+rVV10": -5.67, "rev-vdW-DF2": -5.64, "r²SCAN+rVV10 with spin–orbit coupling": -5.43}, "static_screening_length_in_r²SCAN+rVV10_Å": 41.2, "formation_energy_eV_per_formula_unit": {"HSE06": -2.31, "r²SCAN+rVV10": -2.05, "rev-vdW-DF2": -1.95}}, "formation_energy_when_neutral_eV": {"caution": "Some of these results are doubtful; see the notes after them.", "from hcp Ti": {"HSE06": 2.66, "r²SCAN+rVV10": 2.79, "rev-vdW-DF2": 3.0}, "notes_on_the_results": {"caution": ["At the charge 0 the same atoms were 0.6 eV lower as another defect, in HSE06, which isn't counted."]}}, "energy_released_as_the_free_neutral_atom_joins_the_sheet_eV": {"HSE06": 1.43, "r²SCAN+rVV10": 2.08, "rev-vdW-DF2": 2.4}, "charge_with_the_Fermi_level_at_mid_gap": {"HSE06": "+1", "screened hybrid": "+1", "r²SCAN+rVV10": "+1", "rev-vdW-DF2": "+1"}, "charges_stable_within_the_gap": {"HSE06": [2, 1, 0], "screened hybrid": [2, 1, 0]}, "charge_transition_levels": [{"transition": "(+2/+1)", "from_the_vacuum_eV": {"HSE06": -5.42, "screened hybrid": -5.56, "r²SCAN+rVV10": -5.6, "rev-vdW-DF2": -5.72, "r²SCAN+rVV10 with spin–orbit coupling": -5.6}, "above_the_valence_band_eV": {"HSE06": 0.39, "screened hybrid": 0.56, "r²SCAN+rVV10": 0.06, "rev-vdW-DF2": -0.08, "r²SCAN+rVV10 with spin–orbit coupling": -0.18}, "below_the_conduction_band_eV": {"HSE06": 1.85, "screened hybrid": 2.21, "r²SCAN+rVV10": 1.79, "rev-vdW-DF2": 1.83, "r²SCAN+rVV10 with spin–orbit coupling": 1.76}}, {"transition": "(+1/0)", "caution": "Some of these results are doubtful; see the notes after them.", "from_the_vacuum_eV": {"HSE06": -4.13, "screened hybrid": -4.23, "r²SCAN+rVV10": -4.34, "rev-vdW-DF2": -4.6, "r²SCAN+rVV10 with spin–orbit coupling": -4.36}, "above_the_valence_band_eV": {"HSE06": 1.68, "screened hybrid": 1.88, "r²SCAN+rVV10": 1.33, "rev-vdW-DF2": 1.04, "r²SCAN+rVV10 with spin–orbit coupling": 1.07}, "below_the_conduction_band_eV": {"HSE06": 0.56, "screened hybrid": 0.88, "r²SCAN+rVV10": 0.52, "rev-vdW-DF2": 0.7, "r²SCAN+rVV10 with spin–orbit coupling": 0.51}, "notes_on_the_results": {"caution": ["At the charge 0 the same atoms were 0.6 eV lower as another defect, in HSE06, which isn't counted."]}}, {"transition": "(0/-1)", "caution": "Some of these results are doubtful; see the notes after them.", "from_the_vacuum_eV": {"HSE06": -3.18, "screened hybrid": -3.23, "r²SCAN+rVV10": -3.37, "rev-vdW-DF2": -3.69, "r²SCAN+rVV10 with spin–orbit coupling": -3.38}, "above_the_valence_band_eV": {"HSE06": 2.64, "screened hybrid": 2.88, "r²SCAN+rVV10": 2.3, "rev-vdW-DF2": 1.95, "r²SCAN+rVV10 with spin–orbit coupling": 2.05}, "below_the_conduction_band_eV": {"HSE06": -0.4, "screened hybrid": -0.12, "r²SCAN+rVV10": -0.44, "rev-vdW-DF2": -0.21, "r²SCAN+rVV10 with spin–orbit coupling": -0.47}, "notes_on_the_results": {"caution": ["At the charge -1 the carrier is lower when spread over the cell in HSE06 and r²SCAN+rVV10, where a higher state that holds it is counted. At the charge 0 the same atoms were 0.6 eV lower as another defect, in HSE06, which isn't counted."]}}], "agreement_of_the_methods": "HSE06, r²SCAN+rVV10 and rev-vdW-DF2 agree on the sign of the formation energy from the elements, and span 0.34 eV, or 11% of the largest. HSE06, screened hybrid, r²SCAN+rVV10 and rev-vdW-DF2 agree on its charge at mid-gap. From the vacuum, the 4 functionals' (+2/+1) levels span 0.30 eV, or 13% of HSE06's gap. From the vacuum, the 4 functionals' (+1/0) levels span 0.47 eV, or 21% of HSE06's gap. From the vacuum, the 4 functionals' (0/-1) levels span 0.51 eV, or 23% of HSE06's gap.", "states": [{"charge": 2, "method": "HSE06", "net_spin_μB": 2, "structure": "One Ti lies 1.54 Å beyond the sheet's outer plane of atoms, in line with a site of W along the normal, with 3 S at 2.44 Å and 1 W at 3.07 Å.", "largest_moments_μB": ["Ti 1.83"], "Bader_charges_e": ["Ti +1.42"], "one_electron_levels_in_the_gap_eV": {"HSE06": ["1.64: up, empty, 35% on Ti, 31% on W, 23% on S, 11% on Se", "1.89 (×2): up, empty, 44% on Ti, 28% on W, 21% on S, 7% on Se", "2.09: up, empty, 58% on W, 22% on Ti, 12% on S, 7% on Se", "1.92: down, empty, 51% on W, 20% on S, 15% on Se, 14% on Ti", "2.14 (×2): down, empty, 44% on W, 22% on S, 18% on Se, 16% on Ti", "2.21 (×2): down, empty, 47% on W, 22% on S, 21% on Se, 10% on Ti"], "r²SCAN+rVV10 with spin–orbit coupling": ["0.83: empty", "1.03: empty", "1.08: empty", "1.26: empty", "1.32: empty", "1.38: empty", "1.44: empty", "1.50: empty", "1.56 (×2): empty"]}, "charge_correction_eV": 3.58, "nearest_atoms": ["Ti 0.00 0.00 3.18", "S 0.00 1.89 1.64", "S 1.64 -0.95 1.64", "S -1.64 -0.95 1.64", "W 0.00 0.00 0.11"]}, {"charge": 1, "method": "HSE06", "net_spin_μB": 3, "structure": "One Ti lies 1.55 Å beyond the sheet's outer plane of atoms, in line with a site of W along the normal, with 3 S at 2.47 Å and 1 W at 3.03 Å.", "largest_moments_μB": ["Ti 2.24", "S 0.09", "S 0.09", "S 0.09", "W 0.06", "W 0.06", "W 0.06"], "Bader_charges_e": ["Ti +1.17"], "one_electron_levels_in_the_gap_eV": {"HSE06": ["0.27 (×2): up, filled, 75% on Ti, 11% on W, 10% on S", "1.30: up, filled, 46% on Ti, 26% on W, 21% on S, 8% on Se"], "r²SCAN+rVV10 with spin–orbit coupling": ["0.37 (×2): filled", "0.95: filled", "1.47 (×2): empty", "1.56: empty"]}, "charge_correction_eV": 0.99, "nearest_atoms": ["Ti 0.00 0.00 3.20", "S -1.67 -0.96 1.66", "S 0.00 1.93 1.66", "S 1.67 -0.96 1.66", "W 0.00 0.00 0.17"]}, {"charge": 0, "method": "HSE06", "net_spin_μB": 4, "structure": "One Ti lies 1.47 Å beyond the sheet's outer plane of atoms, in line with a site of W along the normal, with 3 S at 2.38 and 2.42 (×2) Å and 1 W at 2.97 Å.", "largest_moments_μB": ["Ti 2.24", "W 0.42", "S 0.15", "S 0.12", "S 0.12", "W 0.11", "W 0.10"], "Bader_charges_e": ["Ti +1.13"], "one_electron_levels_in_the_gap_eV": {"HSE06": ["0.54: up, filled, 73% on Ti, 12% on S, 12% on W", "0.57: up, filled, 74% on Ti, 11% on S, 11% on W", "1.59: up, filled, 38% on Ti, 31% on W, 22% on S, 9% on Se", "1.72: up, filled, 50% on W, 21% on S, 15% on Ti, 14% on Se"], "r²SCAN+rVV10 with spin–orbit coupling": ["0.61: filled", "0.75: filled", "1.21: filled", "1.31: filled"]}, "nearest_atoms": ["Ti 0.00 0.00 3.11", "S -0.01 1.94 1.73", "S 1.62 -1.03 1.65", "S -1.63 -1.03 1.65", "W 0.00 0.02 0.15"], "next_states_found": [{"higher_by_eV": {"HSE06": 0.01}, "net_spin_μB": 2, "structure": "One Ti lies 1.47 Å beyond the sheet's outer plane of atoms, in line with a site of W along the normal, with 3 S at 2.42 and 2.44 (×2) Å and 1 W at 2.93 Å. Its moments are opposed (a broken-symmetry state), so this isn't a true gap between multiplets."}, {"higher_by_eV": {"HSE06": 0.13}, "net_spin_μB": 2, "structure": "One Ti lies 1.28 Å beyond the sheet's outer plane of atoms, in line with a site of W along the normal, with 3 S at 2.33 and 2.41 (×2) Å and 1 W at 2.93 Å. Of the host's atoms, these have drawn apart: S–W from 2.41 to 3.20 Å."}]}, {"charge": -1, "method": "HSE06", "net_spin_μB": 1, "structure": "One Ti lies 0.83 Å beyond the sheet's outer plane of atoms, in line with a site of W along the normal, with 3 S at 2.24 and 2.34 (×2) Å and 3 W at 2.56, 3.80 and 3.82 Å. Of the host's atoms, these have drawn apart: S–W from 2.41 to 3.55 Å. The sheet bends by 0.1 Å across the cell.", "largest_moments_μB": ["Ti 0.93", "W -0.20", "W 0.07", "W 0.07", "W 0.06", "W 0.06"], "Bader_charges_e": ["Ti +1.32"], "one_electron_levels_in_the_gap_eV": {"HSE06": ["0.07: up, filled, 57% on W, 18% on S, 15% on Se, 10% on Ti", "0.11: up, filled, 50% on W, 23% on Ti, 14% on Se, 13% on S", "0.17: up, filled, 68% on W, 16% on Se, 15% on S", "0.95: up, filled, 45% on Ti, 28% on W, 20% on S, 7% on Se", "1.41: up, filled, 53% on W, 17% on S, 16% on Se, 13% on Ti", "0.11: down, filled, 67% on W, 17% on S, 15% on Se", "0.17: down, filled, 69% on W, 16% on Se, 14% on S", "0.31: down, filled, 51% on W, 22% on Ti, 14% on Se, 13% on S", "1.46: down, filled, 57% on W, 18% on S, 17% on Se, 8% on Ti"], "r²SCAN+rVV10 with spin–orbit coupling": ["0.01: filled", "0.08: filled", "0.12: filled", "0.21: filled", "0.97: filled", "1.08: filled", "1.13: filled"]}, "charge_correction_eV": 0.66, "nearest_atoms": ["Ti 0.00 0.00 2.54", "S -1.91 -1.08 2.12", "S 0.25 2.18 1.73", "S 2.02 -0.86 1.73", "W 0.62 0.36 0.09", "S 0.24 -3.63 1.73", "S -3.04 2.05 1.73", "W -1.44 -2.71 0.29", "W -3.09 0.14 0.29"]}], "lowest_neutral_shapes_of_the_search": [{"method": "r²SCAN+rVV10, roughly, in the small cell", "above_the_lowest_eV": 0.0, "net_spin_μB": 4, "structure": "One Ti lies 1.47 Å beyond the sheet's outer plane of atoms, in line with a site of W along the normal, with 3 S at 2.36 and 2.42 (×2) Å and 1 W at 2.98 Å."}, {"method": "r²SCAN+rVV10, roughly, in the small cell", "above_the_lowest_eV": 0.25, "net_spin_μB": 2, "structure": "One Ti lies 1.28 Å beyond the sheet's outer plane of atoms, in line with a site of W along the normal, with 3 S at 2.31 and 2.39 (×2) Å and 1 W at 2.91 Å. Of the host's atoms, these have drawn apart: S–W from 2.41 to 3.09 Å."}, {"method": "r²SCAN+rVV10, roughly, in the small cell", "above_the_lowest_eV": 0.31, "net_spin_μB": 2, "structure": "One Ti lies 1.08 Å beyond the sheet's outer plane of atoms, in a hollow, with 3 S at 2.26 Å and 3 W at 3.15 (×2) and 3.18 Å."}, {"method": "r²SCAN+rVV10, roughly, in the small cell", "above_the_lowest_eV": 0.35, "net_spin_μB": 2, "structure": "One Ti lies 0.99 Å beyond the sheet's outer plane of atoms, in a hollow, with 3 S at 2.24 and 2.35 (×2) Å and 2 W at 2.64 and 3.84 Å. Of the host's atoms, these have drawn apart: S–W from 2.41 to 3.39 Å."}], "the_same_neutral_atoms_as_another_defect": {"lower_by_eV": {"HSE06": 0.56, "r²SCAN+rVV10": 0.65}, "method": "HSE06", "net_spin_μB": 0, "structure": "One S lies 1.37 Å outwards and 0.95 Å sideways from a site of S, with 1 Ti at 2.12 Å and 1 W at 2.81 Å. From it, that site's other neighbours are 2 W at 3.92 Å. One Ti lies 0.46 Å outwards and 0.95 Å sideways from a site of S, with 3 S at 2.12 and 2.50 (×2) Å and 4 W at 2.64 (×2), 3.24 and 3.44 Å."}, "run_times": ["r²SCAN+rVV10 single point in our DFT code (48 atoms): 16 s on 4 vCPUs (AMD EPYC).", "r²SCAN+rVV10 rough relaxations of the search, up to eight in turn, in our DFT code, 22 runs (49 atoms): 163 to 5,354 s each on 4 vCPUs (AMD EPYC, AMD EPYC 9755, Intel Xeon).", "relaxations with a learned potential, and not DFT (49 atoms): 7 s on one shared H100.", "relaxations with the learned potential PET-MAD, and not DFT (49 atoms): 60 s on 16 vCPUs (Intel Xeon).", "r²SCAN+rVV10 single point in our DFT code, 7 runs (108 to 109 atoms): 33 to 204 s each on 16 vCPUs (AMD EPYC, AMD EPYC 9755).", "r²SCAN+rVV10 relaxation in our DFT code, 17 runs (109 atoms): 87 to 750 s each on 16 vCPUs (AMD EPYC 9755, Intel Xeon, Intel Xeon 6975P-C, Intel Xeon Platinum 8488C).", "HSE06 single point in our DFT code (108 atoms): 14 s on one H200.", "HSE06 relaxation in our DFT code, 13 runs (109 atoms): 18 to 33 s each on one H100.", "r²SCAN+rVV10 search for a lower electronic state in our DFT code, 6 runs (109 atoms): 397 to 1,797 s each on 16 vCPUs (AMD EPYC 9755, Intel Xeon 6975P-C).", "HSE06 search for a lower electronic state in our DFT code, 6 runs (109 atoms): 36 to 111 s each on one H100.", "screened hybrid single point in our DFT code (108 atoms): 34 s on one H200.", "screened hybrid single point with a search for a lower electronic state in our DFT code, 5 runs (109 atoms): 55 to 115 s each on one H100.", "rev-vdW-DF2 single point in our DFT code (108 atoms): 26 s on 16 vCPUs (AMD EPYC).", "rev-vdW-DF2 relaxation with a search for a lower electronic state in our DFT code, 5 runs (109 atoms): 154 to 372 s each on 16 vCPUs (AMD EPYC 9755).", "r²SCAN+rVV10 spin–orbit single point in our DFT code (108 atoms): 15 s on one H200.", "r²SCAN+rVV10 spin–orbit single point with a search for a lower electronic state in our DFT code, 5 runs (109 atoms): 22 to 49 s each on one H100."]}